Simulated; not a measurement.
{"formula": "HfTiCl6", "space_group": "P-31c", "property": "altermagnetism and spin splitting", "method": {"name": "r²SCAN+U+rVV10 (U = 1.4 eV on Ti)", "program": "dft", "known_error": "Its classing of a given order agreed with a second analysis for all 137 antiferromagnets in our tests, so it is as sure as the calculated order and structure."}, "notes": ["These values belong to the calculated collinear order, which may well not be the real one, and another order would have others.", "The values leave out spin–orbit coupling.", "The remaining notes are on the crystal's structure and ground state.", "In our tests on five chlorides and bromides, the gap in r²SCAN with a U was up to 1.5 eV too narrow.", "r²SCAN+U+rVV10 can choose the wrong magnetic order, or give one to a crystal that really has none."], "structure": {"cell": {"a": 6.293, "c": 11.664}, "sites": [["Hf", "2c", "1/3", "2/3", 0.25], ["Ti", "2a", 0, 0, 0.25], ["Cl", "12i", 0.0151, 0.3444, 0.1292]], "relaxed_in": "r²SCAN+U+rVV10 (U = 1.4 eV on Ti)", "starting_structure": "a calculated one from the Open Quantum Materials Database"}, "values": {"is_altermagnet": false, "largest_spin_moment_within_a_sphere_μB": 1.52}, "ground_state": {"method": "r²SCAN+U+rVV10", "program": "dft", "energy_above_hull_meV_per_atom": 0, "magnetic_order": "antiferromagnetic"}, "notes_on_the_results": {"notes": ["In the calculated order, spins are opposed in all of the Ti–Ti pairs at 5.83 Å and in 2/3 at 6.29 Å. The real crystal's pattern can be another.", "It isn't an altermagnet, since a translation takes one spin's atoms to the other's, which makes the two spins' bands the same at every k-point. None of the orders that were searched is one."]}}